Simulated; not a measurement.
{"formula": "Ga2O3", "space_group": "R-3c", "property": "a calculation that gave no result", "of": {"calculation": "a search for hops in a learned potential", "settings": {"ion": "O", "by": "interstitial"}}, "method": {"name": "a search for hops in a learned potential, for the crystal as relaxed in r²SCAN", "program": "UPET 0.3.1, and the DFT code"}, "notes": ["The remaining notes are on the crystal's structure and ground state.", "The measured crystal that matches it was made under high pressure, and may be only metastable at normal pressure.", "A real form can lie above another if it is made at high pressure or temperature. DFT can also misrank two forms, as r²SCAN puts rutile above anatase, and hcp Co above bcc.", "The gap in r²SCAN is typically 20 to 30% too narrow, by our tests."], "caution": "The crystal's structure or ground state is in some doubt; see the notes after the results.", "structure": {"cell": {"a": 4.984, "c": 13.443}, "sites": [["Ga", "12c", 0, 0, 0.1446], ["O", "18e", 0.3036, 0, 0.25]], "relaxed_in": "r²SCAN", "starting_structure": "a measured one from the Crystallography Open Database"}, "ground_state": {"method": "r²SCAN", "program": "dft", "energy_above_hull_meV_per_atom": 18, "magnetic_order": "none"}, "notes_on_the_results": {"notes": ["No barrier is given for interstitial O, since the search in the learned potential failed to reach the saddle of a hop that may decide the barrier, and a second search, in PET-OMat, gave no sound path either. So DFT had no sound path to calculate. The search ran in the learned potential PET-MAD, in a supercell of 80 atoms that repeats every 10.0 Å, with the crystal's lattice held. The interstitial and its saddles were then relaxed again in a cell of 320 atoms (14.6 Å), whose energies are given. The potential has no notion of charge. The interstitial is at (0.27, 0.20, 0.05), with 2 Ga at 1.92 to 2.03 Å and 1 O at 1.46 Å. Energies are counted from the interstitial's lowest form. The lowest hops are one of 3.08 Å, with its saddle at 1.04 eV; one of 2.23 Å, at 1.21 eV in the smaller cell; one of 2.47 Å, at 1.23 eV in the smaller cell; one in which 2 atoms move together, by 2.23 and 2.23 Å, at 1.25 eV. A saddle that is given only for the smaller cell couldn't be followed into the larger. Of 18 candidate hops, 5 were followed to a saddle, and 1 of those proved to be several hops in a row. As the potential relaxes them, without DFT, the hops that it followed to a saddle cross the crystal in all three directions at 1.21 eV, which is at best an upper limit. That figure doesn't count as a value. Halfway along, and roughly relaxed by the potential in the smaller cell, 2 hops whose saddles weren't reached lie at 0.01 eV and 0.28 eV. The search broke down there, so that is no result. Every barrier, place, length and energy here, but the perfect crystal's, comes from structures that the learned potential relaxed and DFT didn't. Fixed settings of the search for hops, unless a run says otherwise: BFGS relaxes the defect's forms to 0.015 eV/Å or for 150 steps, whichever comes first. A band starts with 5 to 9 images between its ends, and has springs of 1 eV/Å² and the improved tangent. FIRE moves it to 0.3 eV/Å or for 25 steps, and then, with its top image climbing and looser limits for the others, to 0.04 eV/Å or for 80 steps. A band that passes a resting place is split there. A top image that hasn't settled is then moved on its own, by BFGS. A hop is given up if its ends relax to other places, if over 0.12 eV/Å is left on its top image, or if an atom jumps over 2.2 Å between images. In a larger cell BFGS relaxes each form and saddle to 0.01 eV/Å or for 110 steps, with a saddle kept from moving along its band. Any band still running 120 minutes into the search is stopped, and so is any relaxation at 180 minutes. Within one search, any second potential only recalculates the energies, with no atom moved, and its figures aren't given here.", "The remaining notes are on the crystal's structure and ground state.", "The crystal lies 18 meV per atom above another structure of this formula, a measured one (COD 2004987) in space group C2/m."]}, "run_times": {"this_calculation": ["The learned potential PET-MAD, relaxations and nudged elastic bands for an interstitial's hops (81 atoms, at least 5 paths, minima and saddles relaxed again with 321 atoms): 58 min on 16 vCPUs (AMD EPYC).", "The learned potential PET-OMat, relaxations and nudged elastic bands for an interstitial's hops (81 atoms, at least 16 paths, minima and saddles relaxed again with 321 atoms): 46 min on 16 vCPUs (Intel Xeon).", "Together these used 28 vCPU-hours."]}}